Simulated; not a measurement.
{"what": "the O 1s and W 4f XPS lines at a defect", "defect": "interstitial O", "place": "1.3 Å from the electrode's outer plane at interface 1", "stack": "amorphous HfO₂ between W(110) electrodes with 6.2 more O per nm²", "series": ["XPS lines: Interstitial O, in a stack of amorphous HfO₂ between W(110) electrodes with 6.2 more O per nm², by its depth", "XPS lines: Interstitial O at the interface, for amorphous HfO₂ between electrodes, by the electrode", "XPS lines: Interstitials at interface 1, in a stack of amorphous HfO₂ between W(110) electrodes with 6.2 more O per nm², by the element"], "model": "The clean cell has 250 atoms and an area of 114 Å², with sides of 10.4 and 11.0 Å. It repeats the electrode and the oxide with no vacuum, so it's a shorted capacitor with two interfaces, whose outer planes of metal are 19.9 Å apart. The electrode is 5 atomic planes of bcc W(110). It has r²SCAN's lattice. The oxide has 7 O atoms beyond its formula for each interface. So thin a glass lies partly in layers along the electrodes. The learned potential PET-MAD melted the oxide and cooled it over 19 ps to its bulk's density, with springs that kept the electrode whole and the layers from mixing. r²SCAN took the lowest of 3 such stacks, tried 28 local disturbances on it (none of the last round lowered it by over 0.06 eV), and relaxed its atoms and period. It is one model, and a real interface has many structures. A barrier comes from a straight line through the oxide's inner potentials, extended towards the metal, though in a glass they can bend. ", "method": "XPS binding energies by ΔSCF in VASP 6.6.1, with plane waves to 420 eV and PAW potentials, in the meta-GGA r²SCAN, the meta-GGA LAK and the GGA PBEsol, each self-consistent. A binding energy is the total energy with one core electron taken from one atom, less the ground state's, with the atoms held. The valence electrons relax about the hole. The hole is spherical and has no spin, and the other core electrons are frozen, so there are no multiplets, spin–orbit splittings, satellites or widths. The structures were relaxed beforehand in our DFT code's r²SCAN. The runs have the one k-point (¼, ¼, 0), 0.2 eV of Gaussian smearing and no spin. The electron goes to the Fermi level, so the cell stays neutral. The hole's periodic images are removed by this study's own model of a Gaussian charge between grounded plates, with the oxide's calculated optical permittivity. The metal's electrons screen the hole, partly on its own atom, whose gain is counted in the bands within about 1 eV of the Fermi level. Holes are made only in the metal and within about 5.5 Å of it, since in so small a cell a further one and its images can pull the oxide's conduction band down to the Fermi level. The defect has the lowest form that a search found near its site, from starts that were built by rule or proposed by learned potentials. It's named as it was built, and its bonds show what it became. Only a few of the added and near atoms have a hole. Most near ones were picked for a bond to an added atom or for the largest change of their potential in our DFT code, so they aren't typical. The Fermi level sets its charge. Its own images are removed by that model too, with the static permittivity and a charge that is fitted to the far atoms' levels. The PAW files are Hf_sv_GW, O and W_sv_GW. Where mixing didn't settle, a run went on by direct minimisation, and any error from FEXCP is that first try's.", "known_errors": "Against measurements, this study's HSE06 values (r²SCAN's at metals) were off on average by 0.32 eV (28.4%) in 55 shifts of atoms at interfaces or defects (with the right sign in 50 of the 51 of 0.3 eV or more), 0.33 eV (12.1%) in 16 shifts between layers (with the right sign in 16 of the 16 of 0.3 eV or more) and 0.42 eV (42% of a typical shift of 1 eV) in 38 lines counted from another element's or from a metal's Fermi level. Our marks are 25% with nine right signs in ten for each of the first two groups, and 0.5 eV for the third. By those, the first misses. Without GeO₂'s values, whose miss led us to change Ge's PAW file, the first group was 0.29 eV (26.6%) off, and the first misses. 49 more measured values have no calculated one. A measured peak's assignment to a bonding is itself often inferred, and some were measured on another shell, as Ga's and Ge's 3d. Of the shifts in the first two groups, O's 12 were 0.50 eV (32.1%) off; W's 3 were 0.08 eV (22%) off, too small. As a test of the frozen core, HSE06's shifts between gas molecules were set against all-electron ΔSCF in PySCF: O 1s was, on average over 15 shifts, 0.02 eV (1%) off; W 4f was, in one shift, 0.20 eV (5%) too large. The oxide's binding energies include this model's interface dipole, and are probably too high: against 18 measurements, such stacks' barriers for electrons in our DFT code's HSE06 were 0.8 eV off on average (25%) with oxidised interfaces and 1.3 eV (42%) with stoichiometric ones, mostly too low. In r²SCAN, in two stacks on Ru, a 4 × 4 mesh of k-points lowered the metal's line by 0.12 to 0.13 eV, which can be most of a metal atom's shift, and six of the oxide's by up to 0.06 eV (6% of a shift of 1 eV). In four stacks, twice the area moved eight of the oxide's lines by −0.07 to +0.12 eV. It raised most those whose hole draws part of an electron into the oxide, as happens where the barrier is low. ", "notes": ["With the defect, 4 bonds beyond the defect's own atoms have formed or broken, so the changes include a rearrangement of the stack."], "conventions": "A shift is positive where the binding energy is higher, and counts from a layer's mean line in the clean stack: O 1s from that of the amorphous HfO₂ and W 4f from that of the electrode. A mean line is that of the layer's regular inner atoms, with their mean initial state and the mean screening of up to three of them. In the oxide they are those 3 to 5.5 Å from the metal, which screens them more than it would a thick film, and so unevenly that this zero is uncertain by a few tenths of an eV. A shift's initial-state part is that of the core's Kohn–Sham level in the ground state, and its final-state part is the rest, which comes from how the hole is screened. Each binding energy is calculated as a difference from the same line in a gas, and put on an absolute scale by the measured O 1s at 539.9 eV in H₂O (as given in Huang, J. Chem. Theory Comput., 20, 7990, 2024) and W 4f₇/₂ at 37.92 eV in W(CO)₆ (as given in Chen, Lawrence Berkeley Laboratory preprint LBL-11443, 1980). A shift uses no measured value. Bader charges are our DFT code's, in r²SCAN, without the hole. Atoms keep their numbers in the clean stack. A depth counts from the plane that divides two layers, which an interface's own atoms can lie on either side of. Added atoms follow the last. A change is an atom's binding energy with the defect, less its own in the clean stack. Places in Å count from the defect's centre, with z across the layers.", "mean_lines_of_the_clean_stack": [{"line": "W 4f", "layer": "electrode", "inner_atoms": 16, "of_which_a_hole_counts_in_the_mean": 1, "shift_eV": "the zero", "W 4f₇/₂ binding energy from the Fermi level, eV": {"r²SCAN": 31.08, "LAK": 31.16, "PBEsol": 31.13}, "standard_deviation_of_their_initial_state_shifts_in_PBEsol_eV": 0.02}, {"line": "O 1s", "layer": "amorphous HfO₂", "inner_atoms": 36, "of_which_a_hole_counts_in_the_mean": 3, "shift_eV": "the zero", "O 1s binding energy from the Fermi level, eV": {"r²SCAN": 531.19, "LAK": 531.17, "PBEsol": 531.28}, "standard_deviation_of_their_initial_state_shifts_in_PBEsol_eV": 0.21, "part of the line that is screening by the other layers, in the continuum model, eV": -0.31}], "the_same_atoms_in_the_clean_stack": [{"atom": "W72", "place": "in the electrode's outer plane at interface 1", "bonds_angstrom": {"O237": 2.145, "O134": 2.179, "W68": 2.645, "W79": 2.657, "W60": 2.68, "W55": 2.693, "W59": 3.103, "W75": 3.104, "W56": 3.163}, "bader_charge": 0.48, "W 4f shift, eV": {"r²SCAN": 0.19, "LAK": 0.18, "PBEsol": 0.17}, "parts_of_PBEsol's_shift_eV": {"initial_state": 0.27, "final_state": -0.1}, "W 4f₇/₂ binding energy from the Fermi level, eV": {"r²SCAN": 31.27, "LAK": 31.34, "PBEsol": 31.3}}, {"atom": "O110", "place": "1.6 Å into the amorphous HfO₂ from the electrode's outer plane at interface 1", "bonds_angstrom": {"Hf206": 2.041, "W75": 2.089, "W79": 2.094}, "bond_angles_degrees": [80, 132, 140], "bader_charge": -1.27, "O 1s shift, eV": {"r²SCAN": -0.46, "LAK": -0.5, "PBEsol": -0.33}, "parts_of_PBEsol's_shift_eV": {"initial_state": 0.39, "final_state": -0.72}, "O 1s binding energy from the Fermi level, eV": {"r²SCAN": 530.73, "LAK": 530.67, "PBEsol": 530.94}, "its_gain_of_electrons_with_the_hole_in_r²SCAN": -0.02}], "with_the_defect": [{"place": "1.3 Å outside the electrode's outer plane at interface 1", "new_bonds_angstrom": {"W68–O251": 2.03, "W72–O251": 2.07, "W74–O110": 2.35, "W75–O251": 2.08, "O125–Hf146": 2.68}, "broken_bonds_angstrom": {"W78–O241": 2.79, "W79–O134": 2.82}, "atoms_with_a_hole": [{"atom": "O251", "which": "added", "place": "1.3 Å outside the electrode's outer plane at interface 1", "bonds_angstrom": {"W68": 2.028, "W72": 2.069, "W75": 2.076}, "bond_angles_degrees": [83, 84, 94], "bader_charge": -1.14, "O 1s shift, eV": {"r²SCAN": -0.59, "LAK": -0.66, "PBEsol": -0.4}, "parts_of_PBEsol's_shift_eV": {"initial_state": 0.5, "final_state": -0.9}, "O 1s binding energy from the Fermi level, eV": {"r²SCAN": 530.6, "LAK": 530.52, "PBEsol": 530.88}}, {"atom": "W72", "which": "bonded to the added O", "place": "in the electrode's outer plane at interface 1", "bonds_angstrom": {"O251": 2.069, "O237": 2.222, "O134": 2.286, "W79": 2.705, "W55": 2.747, "W76": 2.76, "W60": 2.822, "W59": 3.122, "W56": 3.314}, "bader_charge": 0.77, "W 4f shift, eV": {"r²SCAN": 0.68, "LAK": 0.69, "PBEsol": 0.63}, "parts_of_PBEsol's_shift_eV": {"initial_state": 0.73, "final_state": -0.1}, "W 4f₇/₂ binding energy from the Fermi level, eV": {"r²SCAN": 31.76, "LAK": 31.84, "PBEsol": 31.76}, "change_eV": {"r²SCAN": 0.48, "LAK": 0.5, "PBEsol": 0.46}, "parts_of_PBEsol's_change_eV": {"initial_state": 0.46, "final_state": 0.0}}, {"atom": "O110", "which": "2.6 Å from the defect's centre", "place": "1.4 Å outside the electrode's outer plane at interface 1", "bonds_angstrom": {"W75": 2.06, "Hf206": 2.061, "W79": 2.106, "W74": 2.354}, "bader_charge": -1.26, "O 1s shift, eV": {"r²SCAN": 0.08, "LAK": 0.02, "PBEsol": 0.21}, "parts_of_PBEsol's_shift_eV": {"initial_state": 0.85, "final_state": -0.64}, "O 1s binding energy from the Fermi level, eV": {"r²SCAN": 531.27, "LAK": 531.19, "PBEsol": 531.49}, "change_eV": {"r²SCAN": 0.53, "LAK": 0.52, "PBEsol": 0.55}, "parts_of_PBEsol's_change_eV": {"initial_state": 0.46, "final_state": 0.09}}], "near_atoms_angstrom": {"O251": [0.0, 0.0, 0.0], "W68": [-1.03, 1.18, -1.28], "W72": [-0.66, -1.54, -1.21], "W75": [1.6, 0.47, -1.24], "O110": [2.48, -0.77, 0.15], "O121": [-2.44, 1.13, 0.33], "O117": [-0.4, 2.75, 0.0], "O172": [-0.38, 1.65, 2.36], "O175": [2.17, 2.02, 0.07], "O237": [-2.49, -1.75, 0.03], "O134": [-0.17, -3.02, 0.46], "W79": [1.95, -2.26, -1.24], "O240": [-0.64, -1.58, 3.04], "W55": [0.42, -0.48, -3.5], "Hf219": [0.35, 0.19, 3.55], "O112": [2.09, 1.18, 2.67], "Hf101": [1.18, 2.99, 1.71]}, "PBEsol's initial-state changes of the near atoms' lines, with no hole, eV": {"W68 4f": 0.27, "W72 4f": 0.46, "W75 4f": 0.28, "O110 1s": 0.46, "O121 1s": 0.01, "O117 1s": 0.04, "O172 1s": 0.01, "O175 1s": 0.0, "O237 1s": -0.12, "O134 1s": -0.42, "W79 4f": -0.24, "O240 1s": 0.11, "W55 4f": 0.05, "Hf219 4f": 0.16, "O112 1s": 0.05, "Hf101 4f": 0.04}}], "agreement_of_the_functionals_on_the_changes": {"margin": 0.1, "all methods": {"on_each_atom's_sign": {"agree": 2, "disagree": 0}, "on_each_pair's_order": {"agree": 0, "disagree": 0, "too_close_to_tell": 1}}, "LAK against r²SCAN": {"on_each_atom's_sign": {"agree": 2, "disagree": 0}, "on_each_pair's_order": {"agree": 0, "disagree": 0, "too_close_to_tell": 1}, "mean_difference": 0.005, "mean_absolute_difference_as_percent_of_the_mean_size": 3.0, "mean_absolute_difference_in_changes_between_atoms_as_percent_of_their_mean_size": null}, "PBEsol against r²SCAN": {"on_each_atom's_sign": {"agree": 2, "disagree": 0}, "on_each_pair's_order": {"agree": 0, "disagree": 0, "too_close_to_tell": 1}, "mean_difference": 0.0, "mean_absolute_difference_as_percent_of_the_mean_size": 4.0, "mean_absolute_difference_in_changes_between_atoms_as_percent_of_their_mean_size": null}}, "median minutes for one hole on 32 CPUs, with each functional starting from the last one's orbitals": {"PBEsol": 15.4, "r²SCAN": 11.4, "LAK": 12.1}, "run_times": ["single points of the ground state in VASP, in PBEsol, then r²SCAN, then LAK, 2 runs (250 to 251 atoms): 1,561 to 1,829 s each on 32 vCPUs (AMD EPYC).", "single points with a core hole in VASP, in PBEsol, then r²SCAN, then LAK, 9 runs (250 to 251 atoms): 1,714 to 4,817 s each on 32 vCPUs (AMD EPYC)."]}